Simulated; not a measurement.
{"formula": "LaY3Se4", "space_group": "P6_3/mmc", "property": "Bader charges", "method": {"name": "r²SCAN+rVV10, with Bader's analysis of the density", "program": "our DFT code", "known_error": "In our tests on over 100 crystals, our DFT code's and VASP's mean charges of an element differed by 0.01 e in the median, and by about 0.3 e at most, in perchlorates, where our DFT code's match a calculation with all the electrons."}, "notes": ["Sites are numbered by element in the order of the structure's list, and are given only where an element's atoms differ by 0.05 e or more.", "A Bader charge is not an oxidation state: in a salt it's usually smaller, and in an alloy it also counts how the atoms share the space.", "Our own script averages the atoms' charges, and gives any maximum of the density on a bond between two like atoms of a non-metal or metalloid to those atoms.", "Electrons between the atoms, as in an electride, count as an atom's unless the density has a maximum there."], "values": {"mean_charges_e": {"La": 1.3, "Y": 1.71, "Se": -1.61}, "charges_of_unlike_sites_e": {"Y1": 1.68, "Y2": 1.73, "Se1": -1.54, "Se2": -1.67}, "mean_basin_volumes_Å3": {"La": 25.5, "Y": 16.0, "Se": 31.1}}, "structure": {"cell": {"a": 4.081, "c": 27.47}, "sites": [["La", "2c", "1/3", "2/3", 0.25], ["Y", "2a", 0, 0, 0], ["Y", "4f", "1/3", "2/3", 0.6201], ["Se", "4e", 0, 0, 0.1793], ["Se", "4f", "1/3", "2/3", 0.06]], "relaxed_in": "r²SCAN+rVV10", "starting_structure": "a calculated one from the Alexandria database"}, "ground_state": {"method": "r²SCAN+rVV10", "program": "our DFT code", "energy_above_hull_meV_per_atom": 8, "magnetic_order": "none"}, "run_times": {"this_property": ["Our DFT code, r²SCAN+rVV10 single point with Bader charges (16 atoms, 288 k-points): 20 s on 16 vCPUs (AMD EPYC)."]}}